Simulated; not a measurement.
{"formula": "TiVNi", "space_group": "P4/nmm", "property": "optical response and colour of a metal", "method": {"name": "r²SCAN", "program": "dft", "known_error": "In our tests on 21 metals, its reflectance near 633 nm missed the measured one by 4 percentage points in the median, but by 19 to 28 in copper, TiN and AuAl₂, and in an earlier test by 38 in VN."}, "notes": ["The spectrum is that of independent particles, without local fields or spin–orbit coupling. The free electrons' damping isn't calculated, but taken as 0.1 eV. The transitions between bands are smeared by 0.1 eV, and their lifetimes, which would smooth peaks and dips, are left out.", "A reflectance is a flat surface's at normal incidence, and the colour is that of its mirror reflection in daylight. They and ε are means over polarisations. The film is free-standing and has that mean ε, and the sunlight is AM1.5G. The sphere is far smaller than the wavelength, and a value for a range is a mean over photon energy. The dip is the lowest clear local minimum from 390 to 750 nm, and its place is only rough.", "These are the figures of the magnetic order that is given, and can change much with that order. The plasma energy and colour can be far off if the moments are false.", "The lowest plasmon is taken as the first energy at which ε₁ rises through zero with an ε₂ under 2, or under 5 if that zero is sharp. The strongest peak of energy loss can lie far higher. Over 8 eV ε₁ often grazes zero, so the plasmon can be many eV wide, and another zero could have counted. Its energy hasn't been tested against measurement."], "caution": "The crystal's structure or ground state is in some doubt; see the notes after the results.", "values": {"unscreened_plasma_energy_of_free_electrons_eV": 3.44, "least_unscreened_plasma_energy_over_polarisations_eV": 3.09, "polarisation_of_plasmon_and_onset": "across c", "lowest_plasmon_eV": 15.39, "interband_onset_eV": null, "reflectance_percent": {"450 nm": 53, "550 nm": 54, "633 nm": 55, "650 nm": 55}, "permittivity_at_633_nm": {"ε1": 3.8, "ε2": 25}, "dip_in_reflectance": {"wavelength_nm": 490, "reflectance_percent": 52}, "interband_ε2": {"0.5 eV": 76, "0.75 eV": 64, "1 eV": 38, "1.25 eV": 31, "1.5 eV": 27, "2 eV": 25, "3 eV": 23, "5 eV": 8.8}, "colour_CIELAB": {"L*": 78, "a*": 2, "b*": 1, "C*": 2}, "sunlight_absorbed_by_an_opaque_piece_percent": 41, "daylight_through_a_10_nm_film_percent": 19, "width_of_hyperbolic_range_eV": 0.0, "absorption_of_a_small_sphere_in_water_um2_per_um3": {"400 to 700 nm": 10, "700 to 1350 nm": 4.6}, "mean_interband_ε2_from_800_to_2500_nm": 45}, "structure": {"origin_choice": 2, "cell": {"a": 3.092, "c": 8.417}, "sites": [["Ti", "2c", 0.25, 0.25, 0.227], ["V", "2c", 0.25, 0.25, 0.5708], ["Ni", "2c", 0.25, 0.25, 0.9162]], "relaxed_in": "r²SCAN", "starting_structure": "a calculated one from the Alexandria database"}, "ground_state": {"method": "r²SCAN", "program": "dft", "energy_above_hull_meV_per_atom": 57, "magnetic_order": "antiferromagnetic"}, "notes_on_the_results": {"notes": ["The free electrons' plasma energy is 3.44 eV (3.6 across c and 3.1 along c). The plasmon is given for light polarised across c, where the crystal conducts best. That polarisation's ε₁ first rises through zero at 1.40 eV, but with an ε₂ of 26 that is too damped to count as a plasmon. The lowest zero that is sharp, or has little loss, is the plasmon at 15.39 eV.", "Up to 8 eV, the mean ε₂ of the transitions between bands has a local peak of 4.4 at 7.2 eV. For light polarised across c, the ε₂ of the transitions between bands is already over 1 at 0.3 eV, the lowest energy that is looked at, so no onset is given. A clear window, in which it stays under 1 just above the plasmon, is looked for only where the plasmon lies under 5 eV.", "At 633 nm, depending on the polarisation, the reflectance runs from 52 to 58%, a contrast of 6 points.", "The absorption of a small sphere of it in water has no strong, clear peak between 0.5 and 5 eV, but rises to 49 μm² per μm³ by 5 eV. The sphere's plasmon needs ε₁ near −3.5 and a small ε₂.", "From 0.63 eV to 1.42 eV, ε₁ is negative for one polarisation and positive for another, and that is the widest of several such stretches. But to count as hyperbolic it has to be larger in size than ε₂ in both, and no such range is 0.05 eV wide. Within that stretch it comes nearest at 1.16 eV, where ε is −9.3 + 32i across c and 10 + 36i along c.", "The remaining notes are on the crystal's structure and ground state.", "Only some starts reach its moments, and DFT often gives such a metal moments that the real one lacks, so this one's may not be real."]}, "run_times": {"this_property": ["r²SCAN single point with independent-particle optics (12 atoms, 512 k-points, 199 bands, k·p interpolation between the k-points, spin-polarised): 2.4 min on 16 vCPUs (AMD EPYC)."]}}